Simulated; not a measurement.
{"series": "A free film of a compound in the phase cubic (Fm-3m) with (110) faces, 3 layers of cations thick, at its crystal's own lattice, bare", "what_changes": "the compound", "about": "These values are gathered from the members' own records, and the series may have further members that aren't given here. A pair of members is compared in the methods that have both. The methods disagree on it if two put it in opposite orders, each by more than any stated margin, and it's otherwise too close to tell if one is within that margin. Signs are counted likewise. A percentage is null where the mean size is within the margin. Agreement between methods doesn't show that they're right.", "quantities": [{"quantity": "the mean surface energy of its two faces, in J/m²", "methods_and_checks": ["Single points, in VASP unless another code is named, on r²SCAN+rVV10 structures that the learned potential PET-MAD searched, at 0 K with static nuclei. One-shot HSE06 is HSE06's energy and levels on r²SCAN+rVV10's orbitals, without self-consistency. r²SCAN+rVV10's bare surface energies, as means over Wulff shapes, against 17 measured on oxides, nearly all by calorimetry on powders: 28% off on average (our mark is 25%), and 7 are too large in size; the changes between them are 79% off (mark 50%), and 37 of 49 go the right way. This missed our marks. The measurements disagree too: monoclinic ZrO2 has 3.45 J/m² by its heat of solution (Radha et al., 2009), and 1.93 by that of adsorbing water (Drazin and Castro, 2015). r²SCAN+rVV10's shifts of the outer atoms, against 18 from diffraction on TiO2, Al2O3, MgO and ZnO: 64% off on average (our mark is 40%), and 12 are too large in size; 16 of 18 have the right sign. This missed our marks. A search with twice the effort, from another seed, found a lower form, by over 0.02 J/m², in 0 of 40 bare films that keep their phase. The largest gain was 0.00 J/m², or 0% of their mean surface energy. The records give the forms so found, but a film with no such start may have missed as much."], "members": [{"member": "HfO2", "note": "It keeps its phase only while its symmetry is held.", "r²SCAN+rVV10": 2.203, "r²SCAN": 1.962, "PBEsol": 1.849, "LDA": 2.079, "one-shot HSE06": 1.842, "HSE06": 1.837}, {"member": "ZrO2", "note": "It keeps its phase only while its symmetry is held.", "r²SCAN+rVV10": 2.05, "r²SCAN": 1.828, "PBEsol": 1.74, "LDA": 1.97, "one-shot HSE06": 1.75, "HSE06": 1.749}], "agreement": {"margin": 0.02, "all methods": {"on_each_member's_sign": {"agree": 2, "disagree": 0}, "on_each_pair's_order": {"agree": 1, "disagree": 0}}, "r²SCAN against r²SCAN+rVV10": {"on_each_member's_sign": {"agree": 2, "disagree": 0}, "on_each_pair's_order": {"agree": 1, "disagree": 0}, "mean_difference": -0.231, "mean_absolute_difference_as_percent_of_the_mean_size": 10.9, "mean_absolute_difference_in_changes_between_members_as_percent_of_their_mean_size": 12.4}, "PBEsol against r²SCAN+rVV10": {"on_each_member's_sign": {"agree": 2, "disagree": 0}, "on_each_pair's_order": {"agree": 1, "disagree": 0}, "mean_difference": -0.332, "mean_absolute_difference_as_percent_of_the_mean_size": 15.6, "mean_absolute_difference_in_changes_between_members_as_percent_of_their_mean_size": 28.8}, "LDA against r²SCAN+rVV10": {"on_each_member's_sign": {"agree": 2, "disagree": 0}, "on_each_pair's_order": {"agree": 1, "disagree": 0}, "mean_difference": -0.102, "mean_absolute_difference_as_percent_of_the_mean_size": 4.8, "mean_absolute_difference_in_changes_between_members_as_percent_of_their_mean_size": 28.8}, "one-shot HSE06 against r²SCAN+rVV10": {"on_each_member's_sign": {"agree": 2, "disagree": 0}, "on_each_pair's_order": {"agree": 1, "disagree": 0}, "mean_difference": -0.33, "mean_absolute_difference_as_percent_of_the_mean_size": 15.5, "mean_absolute_difference_in_changes_between_members_as_percent_of_their_mean_size": 39.9}, "HSE06 against r²SCAN+rVV10": {"on_each_member's_sign": {"agree": 2, "disagree": 0}, "on_each_pair's_order": {"agree": 1, "disagree": 0}, "mean_difference": -0.333, "mean_absolute_difference_as_percent_of_the_mean_size": 15.7, "mean_absolute_difference_in_changes_between_members_as_percent_of_their_mean_size": 42.5}}}, {"quantity": "the film's energy over the compound's usual crystal, in meV per cation", "methods_and_checks": ["Single points, in VASP unless another code is named, on r²SCAN+rVV10 structures that the learned potential PET-MAD searched, at 0 K with static nuclei. One-shot HSE06 is HSE06's energy and levels on r²SCAN+rVV10's orbitals, without self-consistency. r²SCAN+rVV10's bare surface energies, as means over Wulff shapes, against 17 measured on oxides, nearly all by calorimetry on powders: 28% off on average (our mark is 25%), and 7 are too large in size; the changes between them are 79% off (mark 50%), and 37 of 49 go the right way. This missed our marks. The measurements disagree too: monoclinic ZrO2 has 3.45 J/m² by its heat of solution (Radha et al., 2009), and 1.93 by that of adsorbing water (Drazin and Castro, 2015). r²SCAN+rVV10's shifts of the outer atoms, against 18 from diffraction on TiO2, Al2O3, MgO and ZnO: 64% off on average (our mark is 40%), and 12 are too large in size; 16 of 18 have the right sign. This missed our marks. A search with twice the effort, from another seed, found a lower form, by over 0.02 J/m², in 0 of 40 bare films that keep their phase. The largest gain was 0.00 J/m², or 0% of their mean surface energy. The records give the forms so found, but a film with no such start may have missed as much."], "members": [{"member": "HfO2", "note": "It keeps its phase only while its symmetry is held.", "r²SCAN+rVV10": 1849.5, "r²SCAN": 1699.5, "PBEsol": 1585.1, "LDA": 1719.7, "one-shot HSE06": 1614.7, "HSE06": 1610.3}, {"member": "ZrO2", "note": "It keeps its phase only while its symmetry is held.", "r²SCAN+rVV10": 1694.6, "r²SCAN": 1555.2, "PBEsol": 1464.3, "LDA": 1590.8, "one-shot HSE06": 1502.7, "HSE06": 1498.0}], "agreement": {"margin": 3.0, "all methods": {"on_each_member's_sign": {"agree": 2, "disagree": 0}, "on_each_pair's_order": {"agree": 1, "disagree": 0}}, "r²SCAN against r²SCAN+rVV10": {"on_each_member's_sign": {"agree": 2, "disagree": 0}, "on_each_pair's_order": {"agree": 1, "disagree": 0}, "mean_difference": -145.0, "mean_absolute_difference_as_percent_of_the_mean_size": 8.2, "mean_absolute_difference_in_changes_between_members_as_percent_of_their_mean_size": 6.8}, "PBEsol against r²SCAN+rVV10": {"on_each_member's_sign": {"agree": 2, "disagree": 0}, "on_each_pair's_order": {"agree": 1, "disagree": 0}, "mean_difference": -247.0, "mean_absolute_difference_as_percent_of_the_mean_size": 14.0, "mean_absolute_difference_in_changes_between_members_as_percent_of_their_mean_size": 22.0}, "LDA against r²SCAN+rVV10": {"on_each_member's_sign": {"agree": 2, "disagree": 0}, "on_each_pair's_order": {"agree": 1, "disagree": 0}, "mean_difference": -117.0, "mean_absolute_difference_as_percent_of_the_mean_size": 6.6, "mean_absolute_difference_in_changes_between_members_as_percent_of_their_mean_size": 16.8}, "one-shot HSE06 against r²SCAN+rVV10": {"on_each_member's_sign": {"agree": 2, "disagree": 0}, "on_each_pair's_order": {"agree": 1, "disagree": 0}, "mean_difference": -213.0, "mean_absolute_difference_as_percent_of_the_mean_size": 12.0, "mean_absolute_difference_in_changes_between_members_as_percent_of_their_mean_size": 27.7}, "HSE06 against r²SCAN+rVV10": {"on_each_member's_sign": {"agree": 2, "disagree": 0}, "on_each_pair's_order": {"agree": 1, "disagree": 0}, "mean_difference": -218.0, "mean_absolute_difference_as_percent_of_the_mean_size": 12.3, "mean_absolute_difference_in_changes_between_members_as_percent_of_their_mean_size": 27.5}}}, {"quantity": "the film's gap, in eV", "methods_and_checks": ["Single points, in VASP unless another code is named, on r²SCAN+rVV10 structures that the learned potential PET-MAD searched, at 0 K with static nuclei. One-shot HSE06 is HSE06's energy and levels on r²SCAN+rVV10's orbitals, without self-consistency. The crystals' ionisation energies in HSE06, one-shot or self-consistent, against 9 from photoemission on oxides and GaN: 7% off on average (our mark is 10%), and 3 are too large in size; the changes between them are 71% off (mark 50%), and 24 of 27 go the right way. This missed our marks. A search with twice the effort, from another seed, found a lower form, by over 0.02 J/m², in 0 of 40 bare films that keep their phase. The largest gain was 0.00 J/m², or 0% of their mean surface energy. The records give the forms so found, but a film with no such start may have missed as much. One-shot gaps are wider than self-consistent ones by 10% in TiO2, 32% in CeO2, and within 5% of them in our other compounds that had both."], "members": [{"member": "HfO2", "note": "It keeps its phase only while its symmetry is held.", "r²SCAN+rVV10": 2.65, "one-shot HSE06": 3.68, "HSE06": 3.52}, {"member": "ZrO2", "note": "It keeps its phase only while its symmetry is held.", "r²SCAN+rVV10": 2.6, "one-shot HSE06": 3.75, "HSE06": 3.59}], "agreement": {"margin": 0.05, "all methods": {"on_each_member's_sign": {"agree": 2, "disagree": 0}, "on_each_pair's_order": {"agree": 0, "disagree": 0, "too_close_to_tell": 1}}, "one-shot HSE06 against r²SCAN+rVV10": {"on_each_member's_sign": {"agree": 2, "disagree": 0}, "on_each_pair's_order": {"agree": 0, "disagree": 0, "too_close_to_tell": 1}, "mean_difference": 1.09, "mean_absolute_difference_as_percent_of_the_mean_size": 41.5, "mean_absolute_difference_in_changes_between_members_as_percent_of_their_mean_size": null}, "HSE06 against r²SCAN+rVV10": {"on_each_member's_sign": {"agree": 2, "disagree": 0}, "on_each_pair's_order": {"agree": 0, "disagree": 0, "too_close_to_tell": 1}, "mean_difference": 0.93, "mean_absolute_difference_as_percent_of_the_mean_size": 35.4, "mean_absolute_difference_in_changes_between_members_as_percent_of_their_mean_size": null}}}, {"quantity": "the crystal's ionisation energy through the film's faces, as their mean, in eV", "methods_and_checks": ["Single points, in VASP unless another code is named, on r²SCAN+rVV10 structures that the learned potential PET-MAD searched, at 0 K with static nuclei. One-shot HSE06 is HSE06's energy and levels on r²SCAN+rVV10's orbitals, without self-consistency. The crystals' ionisation energies in HSE06, one-shot or self-consistent, against 9 from photoemission on oxides and GaN: 7% off on average (our mark is 10%), and 3 are too large in size; the changes between them are 71% off (mark 50%), and 24 of 27 go the right way. This missed our marks. A search with twice the effort, from another seed, found a lower form, by over 0.02 J/m², in 0 of 40 bare films that keep their phase. The largest gain was 0.00 J/m², or 0% of their mean surface energy. The records give the forms so found, but a film with no such start may have missed as much. One-shot gaps are wider than self-consistent ones by 10% in TiO2, 32% in CeO2, and within 5% of them in our other compounds that had both."], "members": [{"member": "HfO2", "note": "It keeps its phase only while its symmetry is held.", "r²SCAN+rVV10": 5.6, "one-shot HSE06": 6.3, "HSE06": 6.23}, {"member": "ZrO2", "note": "It keeps its phase only while its symmetry is held.", "r²SCAN+rVV10": 5.6, "one-shot HSE06": 6.31, "HSE06": 6.25}], "agreement": {"margin": 0.05, "all methods": {"on_each_member's_sign": {"agree": 2, "disagree": 0}, "on_each_pair's_order": {"agree": 0, "disagree": 0, "too_close_to_tell": 1}}, "one-shot HSE06 against r²SCAN+rVV10": {"on_each_member's_sign": {"agree": 2, "disagree": 0}, "on_each_pair's_order": {"agree": 0, "disagree": 0, "too_close_to_tell": 1}, "mean_difference": 0.705, "mean_absolute_difference_as_percent_of_the_mean_size": 12.6, "mean_absolute_difference_in_changes_between_members_as_percent_of_their_mean_size": null}, "HSE06 against r²SCAN+rVV10": {"on_each_member's_sign": {"agree": 2, "disagree": 0}, "on_each_pair's_order": {"agree": 0, "disagree": 0, "too_close_to_tell": 1}, "mean_difference": 0.64, "mean_absolute_difference_as_percent_of_the_mean_size": 11.4, "mean_absolute_difference_in_changes_between_members_as_percent_of_their_mean_size": null}}}, {"quantity": "the mean surface stress, in N/m", "methods_and_checks": ["Single points, in VASP unless another code is named, on r²SCAN+rVV10 structures that the learned potential PET-MAD searched, at 0 K with static nuclei. One-shot HSE06 is HSE06's energy and levels on r²SCAN+rVV10's orbitals, without self-consistency. It hasn't been checked against measurements. A search with twice the effort, from another seed, found a lower form, by over 0.02 J/m², in 0 of 40 bare films that keep their phase. The largest gain was 0.00 J/m², or 0% of their mean surface energy. The records give the forms so found, but a film with no such start may have missed as much."], "members": [{"member": "HfO2", "note": "It keeps its phase only while its symmetry is held.", "r²SCAN+rVV10": 2.88}, {"member": "ZrO2", "note": "It keeps its phase only while its symmetry is held.", "r²SCAN+rVV10": 2.68}]}]}